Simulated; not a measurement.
{"formula": "Sr2ScPt7P3", "space_group": "I-4m2", "property": "electric field gradients and quadrupole couplings", "method": {"name": "r²SCAN", "program": "dft", "known_error": "In our tests on 74 crystals, 83 quadrupole couplings of various elements lay typically 10% from the measured ones, and within 25% four times in five, though small ones can be far off."}, "notes": ["The gradients are for atoms at rest. Vzz is the tensor's principal value of largest size. A coupling is the size of eQVzz/h, for the isotope's tabulated quadrupole moment Q (Stone, IAEA, INDC(NDS)-0833, 2021). A site's number counts its element's sites in the structure's order.", "Spin–orbit coupling is left out, which can move the gradients at and beside Pt. In our tests it moved some heavy elements' by next to nothing, and Bi's in Bi₂Se₃ by over half."], "caution": "Some of these results are doubtful; see the notes after them.", "structure": {"cell": {"a": 4.108, "c": 27.289}, "sites": [["Sr", "4e", 0, 0, 0.1661], ["Sc", "2a", 0, 0, 0], ["Pt", "2b", 0, 0, 0.5], ["Pt", "4e", 0, 0, 0.293], ["Pt", "4f", 0, 0.5, 0.0712], ["Pt", "4f", 0, 0.5, 0.5726], ["P", "2c", 0, 0.5, 0.25], ["P", "4e", 0, 0, 0.3793]], "relaxed_in": "r²SCAN", "starting_structure": "a calculated one, made by putting other elements into a structure from the Materials Project or the Crystallography Open Database and relaxing it with the learned potential PET-OMat"}, "values": {"sites": {"Sr": {"Vzz_1e21_V_per_m2": 1.74, "asymmetry": 0.84, "isotope": "87Sr", "quadrupole_coupling_size_MHz": 12.9, "highest_NQR_line_MHz": 2.02}, "Sc": {"Vzz_1e21_V_per_m2": -0.17, "asymmetry": 0.0, "Vzz_axis": "along c", "isotope": "45Sc", "quadrupole_coupling_size_MHz": 0.912, "highest_NQR_line_MHz": 0.195}, "Pt1": {"Vzz_1e21_V_per_m2": null}, "Pt2": {"Vzz_1e21_V_per_m2": null}, "Pt3": {"Vzz_1e21_V_per_m2": null}, "Pt4": {"Vzz_1e21_V_per_m2": null}, "P1": {"Vzz_1e21_V_per_m2": 1.17, "asymmetry": 0.0}, "P2": {"Vzz_1e21_V_per_m2": -0.51, "asymmetry": 0.27}}}, "ground_state": {"method": "r²SCAN", "program": "dft", "energy_above_hull_meV_per_atom": 0, "magnetic_order": "none"}, "notes_on_the_results": {"notes": ["In 10²¹ V/m², Vzz comes out as −6.02 (asymmetry 0.00) at Pt1, +44.5 (asymmetry 0.50) at Pt2, +4.12 (asymmetry 0.24) at Pt3 and −3.52 (asymmetry 0.99) at Pt4. That isn't given as a value, since it's what is left of large parts that cancel, on which our codes have disagreed.", "At Sr, P1 and P2, a coarser mesh of k-points may change the gradient by up to a quarter, or by 0.04 × 10²¹ V/m² where it is small.", "Where the asymmetry is near 1, Vzz's sign and axis say little."]}, "run_times": {"this_property": ["r²SCAN single point with electric field gradients (13 atoms, 1,024 k-points): 26 s on 16 vCPUs (AMD EPYC).", "r²SCAN single point with electric field gradients (13 atoms, 400 k-points): 42 s on 4 vCPUs (AMD EPYC).", "Together these used 9.7 vCPU-minutes."]}}